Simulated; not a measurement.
{"property": "binding of a point defect to a dislocation", "host": "SiC", "host_structure": "4H", "dislocation": "Frank partial of vacancy type", "burgers_vector": "1/4[0001], 2.52 Å long", "line": "⟨11-20⟩", "fault_plane": "(0001)", "core": "Si core", "form": "a bonding that a classical potential proposed, split or spread over 6 Å", "defect": "B in place of C", "series": ["Substitutes for C, and its vacancy, at the Frank partial of vacancy type (Si core) in 4H-SiC, by defect", "B in place of C at the dislocations of 4H-SiC, by dislocation"], "definition": "The defect's energy in the perfect crystal less that at its best place found at the core, each over the same cell without it, so that a positive value means attraction. The defect is defined by the atoms added and removed, and may take any shape. The main value has the Fermi level at the middle of each method's own gap, and on each side the charge that HSE06 makes stable there, among those found. The cores' own bands keep their filling.", "cell": "A periodic cell of 720 atoms, 12.3 Å long along the line, has two straight dislocations of opposite sign, joined by a ribbon of Frank stacking fault. Each lies 16 Å from the nearest other, and the cell was strained to cancel its mean stress, except along the line. The two cores are chemically unlike. One dislocation takes the defect.", "method": "Plane-wave PAW DFT in our DFT code, at 0 K, with no vibrations or spin–orbit coupling. Every run has a cutoff of 330 eV (the middle of its fade, and below the program's default for many elements) and Gaussian smearing of 0.01 eV. r²SCAN relaxed the structures, at its own lattice. The values in HSE06 and a dielectric-dependent r²SCAN hybrid (15.1% exact exchange, which is 1/ε∞ in r²SCAN) are single points on those. Each supercell's energy follows our DFT code's search for lower electronic states, magnetic ones included. The reference is a perfect supercell of 768 atoms with the same length along the line. Forces are under 0.02 eV/Å, at the k-point (¼, ¼, ¼). Charged cells have Kumagai and Oba's correction, with r²SCAN's static permittivity (a mean of 10.0), and the two cells are aligned by the potential at the atoms farthest from the cores. A charge counts only where our own test finds its carriers bound to the defect, and not spread through the cell or along a core. A carrier that only a hybrid's own relaxation would trap is missed.", "search": "At the core the learned potential PET-MAD made 56 relaxations, from unlike sites and from random leaps. At each charge of the main search another learned potential relaxed 36 starts. DFT relaxed 14 structures: the lowest of those and some sites picked for their strain or bonding, and at other charges its own lowest and some with a bond opened. The perfect crystal was searched likewise, with 9 in DFT.", "known_errors": "This kind of calculation missed its small check against measurements. In Si, r²SCAN binds neutral O 44% and neutral B 90% more strongly than measured, and neutral Au 53% more weakly, though measurements average over sites. A weaker check of sites, mostly against images of nitride alloys, passed with 9 of 10: in eight cases in GaN, AlN and diamond (four from one experiment) r²SCAN puts the solute on the observed side of the core, as its size alone would, and in GaN it picks the dislocation that gathers more Al, but not the one that gathers more Mg. Binding energies in other hosts, and the charge levels, are unchecked. In 15 repeats, a cell with 1.8 times the atoms changed r²SCAN's binding by 0.025 eV (3%) on average, and by up to 0.08 eV (20%) for a charged dopant in GaAs. In 5, a longer line changed it by 0.016 eV (1%) on average. In 29 random cases, two searches from different seeds, one twice as wide and neither with exchanges of atoms, gave main values within 0.05 eV in 25. For a vacancy and an interstitial in SiC they differed by 0.6 and 0.7 eV (19 and 66%). In 6 cases the energy at some charge differed by over 0.1 eV, so the other charges and the levels are less sure. On 67 bindings in 14 semiconductors, r²SCAN in VASP differed by 0.024 eV (2%) on average, and at most by 0.18 eV (43%), for Cu in InP. That leaves out five in which VASP ended in another spin state, and those in which it gave no value. In 58 tests of r²SCAN, PBEsol and RPBE on small cells, these settings gave forces within 0.5% of those at 600 eV with the default cores.", "charge": {"at_the_core": -1, "in_the_perfect_crystal": -1}, "binding_energy_eV": {"r²SCAN": 1.16, "HSE06": 1.18, "dielectric-dependent r²SCAN hybrid": 1.21}, "by_charge": {"+3": {"r²SCAN at the core": "changes the other dislocation's bonds, probably by passing carriers to it", "r²SCAN in the perfect crystal": "leaves holes in a band"}, "+1": {"r²SCAN at the core": "4 Si at 1.92–2.18 Å, 0.0 μB", "r²SCAN in the perfect crystal": "4 Si at 1.93–1.98 Å, 2.0 μB, and metastable, as freeing carriers to a band gains 0.06 eV"}, "0": {"r²SCAN at the core": "4 Si at 1.97–2.07 Å, 1.0 μB", "r²SCAN in the perfect crystal": "4 Si at 1.92–1.99 Å, 1.0 μB", "binding_eV": {"r²SCAN": 1.47, "HSE06": 1.53}}, "−1": {"r²SCAN at the core": "4 Si at 1.96–2.06 Å, 0.0 μB", "r²SCAN in the perfect crystal": "4 Si at 1.91 Å, 0.0 μB", "binding_eV": {"r²SCAN": 1.16, "HSE06": 1.18}}}, "charge_levels": {"about": "Transitions between the charges that count, in eV above the perfect crystal's valence edge, so with no shallow, hydrogen-like ones. HSE06 has only the charges that r²SCAN makes stable in or near its gap, at the core or in the crystal. The core's are given only within the window in which the clean core stays neutral, as judged by the clean array's bands and by opening a bond to trap two carriers.", "r²SCAN": {"crystal's_gap": 2.61, "in_the_perfect_crystal": {"0/−1": 0.35}, "window": [0.57, 1.74], "at_the_core": {"0/−1": 0.66}, "binding_eV_with_the_Fermi_level_at_the_window's_ends": [1.25, 1.16]}, "HSE06": {"crystal's_gap": 3.14, "in_the_perfect_crystal": {"+1/0": 0.01, "0/−1": 0.59}, "window": [0.59, 2.27], "at_the_core": {"+1/0": 0.85, "0/−1": 0.94}, "binding_eV_with_the_Fermi_level_at_the_window's_ends": [1.79, 1.18]}}, "structures_in_r²SCAN": {"about": "Of the main states. Atoms are given in Å from the guest, with z along the line, and at the core y normal to (0001). The crystal's nearest neighbours are 1.89 Å apart. A Löwdin charge depends on its basis, and suits only a comparison of the two places.", "clean_core": {"period_ang": 3.08, "in_6.16_ang_of_line": {"rings_of_3_4_5_or_7_atoms": {"5": 6, "7": 10}, "atoms_without_their_four_usual_neighbours": {"Si bonded to 3 C and 1 Si": 8}}, "shortest_and_longest_bonds_ang": {"Si–C": [1.82, 2.07], "Si–Si": [2.26, 2.51]}, "least_and_greatest_bond_angle_deg": [85, 136]}, "at_the_core": {"ang_from_the_core's_middle": 2.8, "side": "away from the extra half-plane (stretched)", "clean_site's_Voronoi_volume_percent_over_the_crystal's": 19.3, "clean_site's_neighbours": {"Si": 4}, "electron's_potential_energy_at_the_clean_site_over_the_far_atoms'_eV": -0.68, "nearest_atoms": "4 Si at 1.96–2.06 Å", "ang_off_its_site": 0.04, "host_atoms_that_moved_over_0.3_bonds": 0, "Lowdin_charge_e": -1.01, "moment_added_to_the_cell_muB": 0.0, "charge_correction_eV": 0.08, "atoms": ["B 0.00 0.00 0.00", "Si -0.87 0.85 1.54", "Si -0.87 0.85 -1.57", "Si 1.93 0.66 0.04", "Si 0.12 -2.05 0.07", "C 0.02 0.04 -3.10", "C 0.02 0.04 3.12", "C 1.08 -2.66 -1.47", "C -2.81 0.79 1.41", "C 2.88 0.00 -1.51", "C 2.88 0.00 1.59", "C -0.68 2.86 -1.48", "C 1.08 -2.66 1.62", "C 2.04 2.64 0.08", "C -0.68 2.86 1.62", "C -2.82 0.79 -1.71"]}, "in_the_perfect_crystal": {"nearest_atoms": "4 Si at 1.91 Å", "ang_off_its_site": 0.01, "host_atoms_that_moved_over_0.3_bonds": 0, "Lowdin_charge_e": -1.15, "moment_added_to_the_cell_muB": 0.0, "charge_correction_eV": 0.08, "atoms": ["B 0.00 0.00 0.00", "Si -0.90 0.63 -1.56", "Si -0.90 0.63 1.56", "Si 1.80 0.63 0.00", "Si 0.00 -1.91 0.00", "C 0.00 0.00 -3.11", "C 0.00 0.00 3.11", "C 2.70 0.00 -1.55", "C 2.70 0.00 1.55", "C -2.69 0.00 -1.56", "C 0.90 -2.54 -1.55", "C -2.69 0.00 1.56", "C -1.79 -2.54 0.00", "C 0.90 -2.54 1.55", "C -0.90 2.55 -1.56", "C 1.80 2.55 0.00", "C -0.90 2.55 1.56", "Si 0.00 3.12 0.00"]}}, "run_times": ["r²SCAN relaxation of the host alone in the dipole's cell, with a search for lower electronic states, in our DFT code (720 atoms): 504 s on 16 vCPUs (AMD EPYC).", "a search of a defect's sites and shapes, with the learned potential PET-MAD, 2 runs (720 to 768 atoms): 175 to 293 s each on 16 vCPUs (AMD EPYC).", "r²SCAN relaxation of the defect in the dipole's cell, with a search for lower electronic states, in our DFT code, 14 runs (720 atoms): 23 to 208 s each on one H100.", "relaxations with a learned potential, and not DFT, 8 runs (720 to 768 atoms): 6 to 20 s each on one shared H100.", "r²SCAN relaxation of the host after the guest has left, in the dipole's cell, with a search for lower electronic states, in our DFT code (720 atoms): 70 s on one H100.", "HSE06 single point of the defect in the dipole's cell, with a search for lower electronic states, in our DFT code, 3 runs (720 atoms): 43 to 45 s each on one H100.", "HSE06 single point of the host alone in the dipole's cell, with a search for lower electronic states, in our DFT code (720 atoms): 39 s on one H200.", "r²SCAN relaxation of carriers that the clean core traps, in the dipole's cell, with a search for lower electronic states, in our DFT code, 2 runs (720 atoms): 547 to 781 s each on 16 vCPUs (AMD EPYC).", "HSE06 single point of carriers that the clean core traps, in the dipole's cell, with a search for lower electronic states, in our DFT code (720 atoms): 39 s on one H200.", "dielectric-dependent r²SCAN hybrid single point of the defect in the dipole's cell, with a search for lower electronic states, in our DFT code (720 atoms): 65 s on one H100.", "dielectric-dependent r²SCAN hybrid single point of the host alone in the dipole's cell, with a search for lower electronic states, in our DFT code (720 atoms): 57 s on one H200.", "r²SCAN relaxation of the host alone in the perfect supercell, with a search for lower electronic states, in our DFT code (768 atoms): 617 s on 16 vCPUs (AMD EPYC).", "r²SCAN relaxation of the defect in the perfect supercell, with a search for lower electronic states, in our DFT code, 9 runs (768 atoms): 29 to 261 s each on one H100.", "HSE06 single point of the defect in the perfect supercell, with a search for lower electronic states, in our DFT code, 3 runs (768 atoms): 48 to 58 s each on one H100.", "HSE06 single point of the host alone in the perfect supercell, with a search for lower electronic states, in our DFT code (768 atoms): 44 s on one H200.", "dielectric-dependent r²SCAN hybrid single point of the defect in the perfect supercell, with a search for lower electronic states, in our DFT code (768 atoms): 73 s on one H100.", "dielectric-dependent r²SCAN hybrid single point of the host alone in the perfect supercell, with a search for lower electronic states, in our DFT code (768 atoms): 69 s on one H200."]}